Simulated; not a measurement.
{"formula": "Cu(O2)F2", "space_group": "C2/m", "property": "orbital make-up of the electronic states", "method": {"name": "r²SCAN+rVV10, with Löwdin's projections of the states", "program": "our DFT code", "known_error": "In our tests on 61 crystals, our DFT code and VASP agreed within 0.05 eV on a centre and 1 point on a share nine times in ten, but another choice of orbitals often changes a share by 10 to 60% of itself, and typically moves a centre by 0.1 eV, or by 0.3 for an early metal's d and 0.7 for a metal's p."}, "notes": ["Our DFT code projects the states on free atoms' orbitals, made orthogonal by Löwdin's method, and our own script averages over energy, so counts and shares are approximate.", "A shell's centre is the mean energy of the middle 80% of its filled states, over all its element's atoms, and its marks are the means around their 10% and 90% points. Its count includes its share of the bonds, so a formally empty shell has one too.", "What a shell has below the lowest energy that is counted, as in the 2s bands of N, O and F, is left out, so its count can be short.", "Energies are from the valence-band top, and states are counted down to −12 eV. A shell may have gaps between its marks, so its centre is a mean and needn't be a level. Weight in a distant band can pull a mark far out, and the centre too.", "The shares of the highest filled and the lowest empty state are means over any states that are degenerate with them. Those within 0.3 eV can differ, since a flatter band nearby can outweigh that state.", "The rest of the states lies in shells that aren't named, such as most elements' outer s, or in no orbital, as between the atoms. Most metals' empty p shells aren't projected on, so their neighbours' counts and shares take in part of that weight.", "The remaining notes are on the crystal's structure and ground state.", "Without a U, the gap in r²SCAN+rVV10 of a compound with moments on an open d shell can be several times too narrow.", "r²SCAN+rVV10 can choose the wrong magnetic order, or give one to a crystal that really has none."], "caution": "The crystal's structure or ground state is in some doubt; see the notes after the results.", "values": {"filled_shells": {"Cu 3d": {"electrons_per_atom": 9.1, "centre_eV": -2.2, "lower_mark_eV": -5.4, "upper_mark_eV": -0.9}, "O 2p": {"electrons_per_atom": 3.7, "centre_eV": -4.69, "lower_mark_eV": -7.4, "upper_mark_eV": -0.2}, "F 2p": {"electrons_per_atom": 5.7, "centre_eV": -4.47, "lower_mark_eV": -6.2, "upper_mark_eV": -1.9}}, "shares_within_0.3_eV_of_the_valence_band_top_percent": {"O 2p": 96, "Cu 3d": 2, "F 2p": 1}, "shares_within_0.3_eV_of_the_conduction_band_bottom_percent": {"Cu 3d": 74, "F 2p": 23, "the rest": 3}, "shares_of_the_highest_filled_state_percent": {"O 2p": 98, "F 2p": 2, "Cu 3d": 1}, "shares_of_the_lowest_empty_state_percent": {"Cu 3d": 76, "F 2p": 21, "the rest": 3}, "other_spins_edge_below_the_valence_band_top_eV": 0.02, "other_spins_edge_above_the_conduction_band_bottom_eV": 1.55, "top_and_bottom_have_opposite_spins": true}, "structure": {"cell": {"a": 6.137, "b": 2.875, "c": 7.401, "beta": 92.64}, "sites": [["Cu", "2a", 0, 0, 0], ["O", "4i", 0.0603, 0, 0.5666], ["F", "4i", 0.3562, 0, 0.8732]], "relaxed_in": "r²SCAN+rVV10", "starting_structure": "a calculated one from the Alexandria database"}, "ground_state": {"method": "r²SCAN+rVV10", "program": "our DFT code", "energy_above_hull_meV_per_atom": 54, "magnetic_order": "ferrimagnetic", "kind_of_order_is_decided_in_this_method": false}, "notes_on_the_results": {"notes": ["The remaining notes are on the crystal's structure and ground state.", "The magnetic order is undecided, since the orders that were compared may have ended in different structures or states.", "In its magnetic order, a distortion strains the crystal by up to 0.4% and shifts atoms by up to 0.02 Å, which is averaged out in the structure that is given."]}, "run_times": {"this_property": ["Our DFT code, r²SCAN+rVV10 single point with density of states (10 atoms, 160 k-points, 1,496-point k-mesh for the density of states, spin-polarised): 94 s on 16 vCPUs (Intel Xeon)."]}}